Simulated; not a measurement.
{"formula": "Ba2PtZrO6", "space_group": "Fm-3m", "property": "point defect", "of": {"defect": "Pt vacancy"}, "method": {"name": "HSE06 supercell at one k-point, with the atoms held where r²SCAN left them after a search in PBEsol, and corrected for its size", "program": "VASP 6.6.1, with our DFT code for the band gap and the permittivities, and pydefect 0.10.1 for the correction", "known_error": "This sort of defect wasn't checked systematically, but donors' levels deeper than 0.1 eV were 0.3 eV from measured ones on average, and anion vacancies' 0.5 eV; it binds localised holes less deeply than our study in r²SCAN, by up to 2 eV in the widest gaps."}, "notes": ["At a charge of −2 or above, the vacancy's holes can bond the anions around it in many ways. So further starting structures brought those anions together, or moved one towards the empty site. The most promising new structures, if any, were also relaxed in r²SCAN, and count where it finds them clearly lower. A still lower one isn't ruled out.", "In such a compound of Pt, HSE06's gap may be too wide as well as too narrow, and the levels' depths err with it.", "The remaining notes are on the crystal's structure and ground state.", "In our tests on compounds of Rh, Ir, Pd, Pt or Au with oxygen or a halogen, the gap in r²SCAN was typically 30 to 50% narrower than HSE06's, which may itself be too wide.", "With spin–orbit coupling a gap in r²SCAN is usually too narrow, so it needn't be nearer the real one than the gap without."], "caution": "Some of these results are doubtful; see the notes after them.", "values": {"host_band_gap_eV": 3.31, "stable_charges": null, "transition_levels": [{"charges": "+2/0", "above_valence_band_eV": null, "below_conduction_band_eV": null}, {"charges": "0/-4", "above_valence_band_eV": null, "below_conduction_band_eV": null}]}, "structure": {"cell": {"a": 8.211}, "sites": [["Ba", "8c", 0.25, 0.25, 0.25], ["Pt", "4a", 0, 0, 0], ["Zr", "4b", 0.5, 0.5, 0.5], ["O", "24e", 0.2464, 0, 0]], "relaxed_in": "r²SCAN", "starting_structure": "a calculated one from the Alexandria database"}, "ground_state": {"method": "r²SCAN", "program": "our DFT code", "energy_above_hull_meV_per_atom": 0, "magnetic_order": "none"}, "notes_on_the_results": {"notes": ["Charges from +2 to −4 were calculated, in a supercell of 60 atoms whose images lie 10.1 Å apart. There, at one mean-value k-point, away from Γ, VASP relaxed 27 defect structures with PBEsol, and then, with r²SCAN, the best at each charge that the defect held. A relaxation stops, often at its first step in the second functional, once it is predicted to gain under 4 meV more in the first or 8 meV in the second, and that gain is counted. One that runs out of steps may have up to 50 meV left. The size correction (after Kumagai and Oba) uses a static permittivity of 19.7.", "VASP then ran HSE06 on six of the defect's structures and on the perfect cell, with the atoms held. Those are the states that were stable in r²SCAN or might become so, and the hybrid hasn't tested any other charge. The valence-band top is the perfect cell's highest level, moved by r²SCAN's step from its k-point to the true top, and the gap of 3.3 eV is HSE06's by our DFT code. These values leave out spin–orbit coupling, which narrows the ground state's gap by 0.12 eV.", "As the Fermi level rises through the gap, the defect's charge seems to go from +2 to 0, then −4. (+2/0) isn't settled: at a charge of +1, its electron might trap itself in so polar a crystal, and no distortion that would trap it was calculated. Whatever that state's energy, the charges +2 and 0 cross 0.04 eV above the valence-band top and 3.27 eV below the conduction-band bottom. The charge of 0 may not be stable at all, since the state at a charge of +1 may lie lower. (0/−4) isn't settled: at a charge of −3, the study in r²SCAN, with self-interaction taken out, traps its hole, and the hybrid binds it less than that study does, and by under 0.6 eV if at all, on a structure from that study. Whatever that state's energy, the charges −2 and −4 cross 0.60 eV above the valence-band top and 2.72 eV below the conduction-band bottom. The charge of 0 may not be stable at all, since the state at a charge of −3 may lie lower.", "Counting from the valence-band top, the study from r²SCAN's energies, in the same gap, has (+2/0) unsettled at 0.13 eV; (0/−3) at 0.90 eV; (−3/−4) at 0.96 eV. That study's energy at a charge of −3 isn't plain r²SCAN's, whose self-interaction tends to spread a carrier. The trapped hole's energy is taken from its orbital, as calculated in the same structure without that carrier.", "At a charge of −4, its 6 nearest O (at first 2.02 Å away) move about 0.2 Å outwards. At a charge of 0, one O atom nearby moves 1.7 Å towards the site, and then has 2 O at 1.48 Å. At a charge of +2, one O atom nearby moves 2.4 Å, into the empty site, and then has 3 O at 1.44 to 1.55 Å.", "At a charge of −1, HSE06 leaves a force of 1.7 eV/Å, net of any in the perfect cell, on an atom of a localised state that misses being stable by 0.19 eV, so that state might gain up to some tenths of an eV by relaxing. With self-interaction taken out, the study in r²SCAN traps a hole 0.96 eV from the valence-band top, at a charge of −3. Methods can differ by half an eV or more on such a carrier, even on one structure.", "These further numbers aren't settled. A state at a charge of −3 isn't counted, since a carrier is bound less than in r²SCAN with its self-interaction taken out. If it is counted, then by HSE06's own states, at +2, 0, −1, −2, −3 and −4, the metastable (−3/−4) lies 0.45 eV above the valence-band top, and (0/−4) lies 0.95 eV above the valence-band top. The energy of so spread a hole depends on the cell. At its one k-point, the perfect crystal's highest filled level lies 0.04 eV below the valence-band top, and the hole gains up to 0.16 eV by exchange with itself.", "At a charge of +2 it has in effect become O on Pt's site beside a vacancy of O. No barrier to that change was calculated, so a plain vacancy may persist, with other levels. Only the nearest neighbours are listed, so longer bonds may be left out.", "The study in r²SCAN has these doubts, which the hybrid hasn't tested. With the Fermi level at the conduction-band bottom, Zr on Pt's site and a distant vacancy of Zr together cost 2.0 eV less, so there this vacancy may turn into such a pair."]}, "run_times": {"this_property": ["Our DFT code, HSE06 single point (10 atoms, 4×4×4 k-mesh): 10 s on 16 vCPUs (AMD EPYC).", "Our DFT code, r²SCAN single point with band energies (10 atoms, 5×5×5 k-mesh, bands at 4 k-points): 10 s on 4 vCPUs (Intel Xeon).", "Our DFT code, r²SCAN DFPT Γ-point phonons, permittivity and Born charges with their ground state (10 atoms, 5×5×5 k-mesh, further k-points of its own for the field's response): 25 s on 16 vCPUs (AMD EPYC).", "pydefect, finite-size charge corrections, 34 runs: 2 to 5 s each on 4 vCPUs, summing to 92 s.", "Its runs, timed or not, include those on the perfect crystal, and the semilocal search for the defect's structures."]}}